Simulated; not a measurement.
{"formula": "MgCO3", "space_group": "R-3c", "property": "the electronic and static permittivities, Born charges and optical vibrations at Γ", "method": {"name": "the dielectric response, starting from the crystal as relaxed in BLYP", "program": "our DFT code", "run_in": "BLYP", "as_run": ["Our DFT code calculated the response to a field and the vibrations at Γ by perturbation theory in BLYP, for the relaxed crystal."], "by_quantity": ["birefringence: BLYP, of the electrons alone, at long wavelengths; in size", "refractive index: BLYP, of the electrons alone, at long wavelengths"], "in_general": "Perturbation theory gives the electronic permittivity and, except in most magnets, the Born charges. Where it can't take the ground state's functional, another stands in. Harmonic vibrations give the ions' part. Against measurements, r²SCAN's electronic permittivity was typically 5% off (HSE06's 2%), at worst 31% high or 66% low, and the top frequency 3%. Across 120 crystals, r²SCAN's static permittivity was typically 4% off below 20, and 21% above. Our DFT code gives the electrons' response and force constants. A repeat uses VASP. Our own scripts take slopes where runs give only forces or Berry phases, impose symmetry and sum rules, find the modes, and apply Gonze and Lee's formulas."}, "notes": ["Our DFT code calculated the response to a field and the vibrations at Γ by perturbation theory in BLYP, for the relaxed crystal."], "values": {"electronic_permittivity": 2.72, "static_permittivity": 7.4, "refractive_index": 1.649, "birefringence": 0.192, "lowest_optical_vibration_at_Γ_in_cm⁻¹": 194, "highest_vibration_at_Γ_without_the_longitudinal_shift_in_cm⁻¹": 1377, "highest_vibration_at_Γ_with_the_longitudinal_shift_in_cm⁻¹": 1520}, "structure": {"cell": {"a": 4.71, "c": 15.368}, "sites": [["Mg", "6b", 0, 0, 0], ["C", "6a", 0, 0, 0.25], ["O", "18e", 0.2754, 0, 0.25]], "relaxed_in": "BLYP", "starting_structure": "a measured one from the Crystallography Open Database"}, "notes_on_the_results": {"notes": ["Electronic permittivity ε∞, with the ions held: 2.93 in the plane of a and b and 2.31 along c, with a mean of 2.72. Well below the gap and above the vibrations, the mean gives a refractive index of 1.649, and the birefringence is 0.192, with the lower index for a field along c.", "Born charges in e, as means over directions: Mg +2.26, C +2.18 (principal values +0.45, +3.04 and +3.04), O −1.48 (principal values −2.41, −1.22 and −0.81).", "Static permittivity, with the ions free and the cell held: 8.03 in the plane of a and b and 6.21 along c, with a mean of 7.42. Of the 4.70 that the ions add to the mean, 2.21 comes from the vibration at 316 cm⁻¹ (kinetic energy 59% Mg and 37% O), 0.89 from that at 227 cm⁻¹ (55% O and 42% Mg) and 0.55 from that at 228 cm⁻¹ (87% O and 13% Mg). The polar vibrations' mean frequency, weighted by what each adds and taken over inverse squares, is 289 cm⁻¹.", "Optical vibrations at Γ, without the longitudinal shift, run from 194 to 1377 cm⁻¹, and number 27. The lowest one's kinetic energy is 82% O and 18% C, and the highest one's 75% C and 25% O. With the field that a long polar wave brings, the highest frequency in any direction is 1520 cm⁻¹, and that vibration's kinetic energy is 70% C and 29% O."]}, "run_times": {"this_calculation": ["Our DFT code, BLYP DFPT Γ-point phonons, permittivity and Born charges with their ground state (10 atoms, 108 k-points): 2.2 min on 4 vCPUs (Intel Xeon)."]}}